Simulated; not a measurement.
{"formula": "YO(NO3)", "space_group": "Pcca", "property": "band gap under pressure", "method": {"name": "r²SCAN+rVV10, from cells of slightly less and more volume with the shape and atoms relaxed, at 0 K", "program": "dft", "known_error": "In our tests of r²SCAN on nine mostly stiff crystals without moments, the gap's dE/d ln V was on average 1.0 eV from the measured one and its dE/dP 7 meV per GPa, though a soft crystal's error per GPa can be many times that."}, "notes": ["Its molecules, chains or layers are only weakly bound to one another, so the modulus, and any slope per GPa, is rough.", "The remaining notes are on the crystal's structure and ground state.", "The gap in r²SCAN+rVV10 is typically 20 to 30% too narrow, by our tests."], "caution": "Some of these results are doubtful; see the notes after them.", "structure": {"cell": {"a": 5.449, "b": 9.186, "c": 5.45}, "sites": [["Y", "4c", 0, 0.1228, 0.25], ["N", "4c", 0, 0.6435, 0.25], ["O", "4c", 0, 0.5136, 0.25], ["O", "4d", 0.25, 0, 0.0105], ["O", "8f", 0.1404, 0.2823, 0.8926]], "relaxed_in": "r²SCAN+rVV10", "starting_structure": "a calculated one from the Alexandria database"}, "values": {"gap_slope_with_pressure_meV_per_GPa": null, "gap_slope_with_log_volume_eV": null, "least_direct_gap_slope_with_log_volume_eV": null, "hydrostatic_bulk_modulus_GPa": 57.9}, "ground_state": {"method": "r²SCAN+rVV10", "program": "dft", "energy_above_hull_meV_per_atom": 0, "band_gap_eV": 3.3, "magnetic_order": "none"}, "notes_on_the_results": {"notes": ["With 2% less and more volume (steps of 0.02 in ln V), and the shape and atoms relaxed, the pressure changes by +1.32 and −0.99 GPa, which is a bulk modulus of 57.9 GPa. Each 1% of volume changes a by 0.14%, b by 0.71% and c by 0.15%.", "The r²SCAN+rVV10 gap changes by −59 meV when squeezed and by +47 meV when stretched. Those make no single slope. The squeezed side alone gives a dE/d ln V of 2.97 eV and the stretched side 2.33, and neither counts as a result.", "The least direct gap changes by −62 meV when squeezed and by +22 meV when stretched. Those make no single slope. The squeezed side alone gives a dE/d ln V of 3.08 eV and the stretched side 1.11, and neither counts as a result.", "The remaining notes are on the crystal's structure and ground state.", "The crystal's relaxation moved far from the starting structure.", "Only estimates put some other structures of this formula higher, so one may still be lower. They rest partly on a stored DFT result in the DFT code's r²SCAN, shifted by a fit to the scale of the DFT code's r²SCAN+rVV10, and partly on a structure that a learned potential relaxed, and DFT didn't."]}, "run_times": {"this_property": ["r²SCAN+rVV10 relaxation in a fixed cell, 8 runs (24 atoms, 150 k-points): from 10 s (1 step) to 24 s (5 steps) on 16 vCPUs, summing to 2.5 min.", "r²SCAN+rVV10 single point with band energies, 3 runs (24 atoms, 36 k-points): from 7 s (bands at 26 k-points) to 7 s (bands at 25 k-points) on 16 vCPUs (AMD EPYC), summing to 21 s.", "Together these used 45 vCPU-minutes."]}}